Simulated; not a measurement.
{"formula": "AgBiF4", "space_group": "I4_1/amd", "property": "Bader charges", "method": {"name": "r²SCAN, with Bader's analysis of the density", "program": "our DFT code", "known_error": "In our tests on over 100 crystals, our DFT code's and VASP's mean charges of an element differed by 0.01 e in the median, and by about 0.3 e at most, in perchlorates, where our DFT code's match a calculation with all the electrons."}, "notes": ["A Bader charge is not an oxidation state: in a salt it's usually smaller, and in an alloy it also counts how the atoms share the space.", "Our own script averages the atoms' charges, and gives any maximum of the density on a bond between two like atoms of a non-metal or metalloid to those atoms.", "The values leave out spin–orbit coupling.", "The remaining notes are on the crystal's structure and ground state.", "r²SCAN puts Cu's and Ag's filled d levels too high, so such a compound's gap is typically 1 to 2 eV too narrow, and can close.", "With spin–orbit coupling a gap in r²SCAN is usually too narrow, so it needn't be nearer the real one than the gap without."], "values": {"mean_charges_e": {"Ag": 0.82, "Bi": 2.27, "F": -0.77}, "mean_basin_volumes_Å3": {"Ag": 18.9, "Bi": 16.7, "F": 13.7}}, "structure": {"origin_choice": 2, "cell": {"a": 5.708, "c": 11.148}, "sites": [["Ag", "4a", 0, 0.75, 0.125], ["Bi", "4b", 0, 0.25, 0.375], ["F", "16f", 0.2728, 0, 0]], "relaxed_in": "r²SCAN", "starting_structure": "a calculated one from the Open Quantum Materials Database"}, "ground_state": {"method": "r²SCAN", "program": "our DFT code", "energy_above_hull_meV_per_atom": 17, "magnetic_order": "none"}, "run_times": {"this_property": ["Our DFT code, r²SCAN single point with Bader charges (12 atoms, 200 k-points): 11 s on 4 vCPUs (AMD EPYC)."]}}